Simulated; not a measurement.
{"formula": "VCrB4", "space_group": "Immm", "property": "Bader charges", "method": {"name": "r²SCAN, with Bader's analysis of the density", "program": "our DFT code", "known_error": "In our tests on over 100 crystals, our DFT code's and VASP's mean charges of an element differed by 0.01 e in the median, and by about 0.3 e at most, in perchlorates, where our DFT code's match a calculation with all the electrons."}, "notes": ["A Bader charge is not an oxidation state: in a salt it's usually smaller, and in an alloy it also counts how the atoms share the space.", "Our own script averages the atoms' charges, and gives any maximum of the density on a bond between two like atoms of a non-metal or metalloid to those atoms.", "Electrons between the atoms, as in an electride, count as an atom's unless the density has a maximum there.", "The remaining notes are on the crystal's structure and ground state.", "r²SCAN puts the magnetic metals Cr, Fe and Co too low in energy beside many of their compounds, so one that has been made can seem unstable, most of all where that element is among its competing phases.", "r²SCAN can give a metal moments that are too large, or that the real one lacks, and can choose the wrong order."], "caution": "The crystal's structure or ground state is in some doubt; see the notes after the results.", "structure": {"cell": {"a": 2.969, "b": 5.124, "c": 6.21}, "sites": [["V", "2a", 0, 0, 0], ["Cr", "2c", 0.5, 0.5, 0], ["B", "8l", 0, 0.3334, 0.2496]], "relaxed_in": "r²SCAN", "starting_structure": "a calculated one from the Open Quantum Materials Database"}, "values": {"mean_charges_e": {"V": 1.33, "Cr": 1.12, "B": -0.61}, "mean_basin_volumes_Å3": {"V": 8.1, "Cr": 8.4, "B": 7.7}}, "ground_state": {"method": "r²SCAN", "program": "our DFT code", "energy_above_hull_meV_per_atom": 18, "magnetic_order": "antiferromagnetic", "kind_of_order_is_decided_in_this_method": false}, "notes_on_the_results": {"notes": ["The remaining notes are on the crystal's structure and ground state.", "Another structure of this formula, one from the Materials Project in space group P6/mmm, lies 18 meV per atom below the crystal.", "The magnetic order is undecided, since the lowest states are too close to rank with confidence."]}, "run_times": {"this_property": ["Our DFT code, r²SCAN single point with Bader charges (12 atoms, 1,152 k-points, spin-polarised): 25 s on 16 vCPUs (AMD EPYC)."]}}